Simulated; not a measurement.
{"formula": "Cs2PbGeO4", "space_group": "Pmmn", "property": "refractive index and optical absorption", "method": {"name": "r²SCAN by independent particles, moved to HSE06's gap, without excitons, local fields, phonons or spin–orbit coupling", "program": "dft", "known_error": "In our tests on 54 crystals with direct gaps over 1.2 eV, it missed the refractive index measured below the gap by 3% on average, while Abbe numbers were about a quarter too high, and absorption near the edge was often only half the measured."}, "notes": ["If p, d or f levels of Pb form a band edge, spin–orbit coupling mixes them, which can brighten a weak or forbidden transition, though not one that parity forbids, and can shrink the spread between polarisations.", "The onsets share the error of HSE06's gap. In our tests on 56 compounds of Tl, Pb or Bi, HSE06 without spin–orbit coupling missed the measured gap by 0.5 eV on average, and was usually too wide.", "Coordinates of k are in the reciprocal axes of the conventional cell.", "The remaining notes are on the crystal's structure and ground state.", "The gap in r²SCAN is typically 20 to 30% too narrow, by our tests.", "With spin–orbit coupling a gap in r²SCAN is usually too narrow, so it needn't be nearer the real one than the gap without."], "caution": "Some of these results are doubtful; see the notes after them.", "values": {"refractive_index_at_long_wavelengths": 1.88, "electronic_permittivity": 3.55, "refractive_index_at_589_nm": 1.93, "refractive_index_at_589_nm_by_polarisation": {"along a": 1.94, "along b": 1.95, "along c": 1.9}, "birefringence_at_long_wavelengths": 0.042, "birefringence_at_589_nm": 0.049, "abbe_number": 24, "onset_of_direct_absorption_at_1_per_μm_eV": 4.42, "onset_above_band_gap_eV": 0.28, "onset_of_direct_absorption_at_10_per_μm_eV": 4.58, "direct_absorption_at_589_nm_per_μm": 0, "efficiency_of_an_ideal_solar_cell_0.5_μm_thick_by_direct_absorption_percent": 0.0}, "structure": {"origin_choice": 2, "cell": {"a": 6.18, "b": 8.055, "c": 6.888}, "sites": [["Cs", "4e", 0.25, 0.0099, 0.221], ["Pb", "2a", 0.25, 0.25, 0.7158], ["Ge", "2b", 0.25, 0.75, 0.6473], ["O", "4e", 0.25, 0.5654, 0.7806], ["O", "4f", 0.5151, 0.25, 0.5057]], "relaxed_in": "r²SCAN", "starting_structure": "a calculated one from the Alexandria database"}, "ground_state": {"method": "r²SCAN", "program": "dft", "energy_above_hull_meV_per_atom": 39, "magnetic_order": "none"}, "notes_on_the_results": {"notes": ["Every transition is moved up by 0.75 eV, which makes the least direct gap 4.41 eV, as in HSE06. The band gap in HSE06 is 4.14 eV, and without phonons nothing is absorbed between the two.", "The transition across r²SCAN's least direct gap, at a point near k = (0, 0.39, 0.31), is weak: its Kane energy 2|p|²/m is 0.21 eV, as a mean over polarisations (0.00 along a, 0.38 along b and 0.25 along c). The first transition at that point whose mean Kane energy is 1 eV or more lies 0.99 eV higher.", "Some polarisation reaches 1 per μm at 4.41 eV, and at 4.55 eV all of them do, a spread of 0.14 eV. By axis, it is first reached at 4.55 eV along a, 4.41 eV along b and 4.41 eV along c.", "Up to 11 eV, the mean ε₂, smoothed by 0.1 eV, has peaks of 5.2 at 5.9 eV and 3.1 at 8.4 eV.", "Spin–orbit coupling, which is left out, narrows the least direct gap by 0.30 eV, and may move the onsets by as much."]}, "run_times": {"this_property": ["HSE06 single point with band energies (16 atoms, 3×3×3 k-mesh, bands at 9 k-points): 22 s on 16 vCPUs (Intel Xeon).", "r²SCAN single point with independent-particle optics (16 atoms, 48 k-points, 24-point k-mesh for the optics, 135 bands, k·p interpolation between the k-points): 60 s on 4 vCPUs (Intel Xeon).", "r²SCAN single point with independent-particle optics (16 atoms, 48 k-points, 1 k-point for the optics, 34 empty bands): 25 s on 4 vCPUs (Intel Xeon).", "Together these used 12 vCPU-minutes."]}}